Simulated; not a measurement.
{"formula": "Ca2RhSbO6", "space_group": "P2_1/c", "property": "Bader charges", "method": {"name": "r²SCAN, with Bader's analysis of the density", "program": "our DFT code", "known_error": "In our tests on over 100 crystals, our DFT code's and VASP's mean charges of an element differed by 0.01 e in the median, and by about 0.3 e at most, in perchlorates, where our DFT code's match a calculation with all the electrons."}, "notes": ["A Bader charge is not an oxidation state: in a salt it's usually smaller, and in an alloy it also counts how the atoms share the space.", "Our own script averages the atoms' charges, and gives any maximum of the density on a bond between two like atoms of a non-metal or metalloid to those atoms.", "The values leave out spin–orbit coupling.", "The remaining notes are on the crystal's structure and ground state.", "In our tests on compounds of Rh, Ir, Pd, Pt or Au with oxygen or a halogen, the gap in r²SCAN was typically 30 to 50% narrower than HSE06's, which may itself be too wide."], "values": {"mean_charges_e": {"Ca": 1.6, "Rh": 1.4, "Sb": 3.01, "O": -1.27}, "mean_basin_volumes_Å3": {"Ca": 11.2, "Rh": 12.0, "Sb": 8.9, "O": 12.4}}, "structure": {"cell": {"a": 5.426, "b": 5.597, "c": 9.377, "beta": 124.48}, "sites": [["Ca", "4e", 0.2317, 0.0582, 0.7482], ["Rh", "2a", 0, 0, 0], ["Sb", "2d", 0.5, 0, 0.5], ["O", "4e", 0.1517, 0.1952, 0.4496], ["O", "4e", 0.2524, 0.7076, 0.445], ["O", "4e", 0.3572, 0.0344, 0.2539]], "relaxed_in": "r²SCAN", "starting_structure": "a calculated one from the Alexandria database"}, "ground_state": {"method": "r²SCAN", "program": "our DFT code", "energy_above_hull_meV_per_atom": 26, "magnetic_order": "none"}, "run_times": {"this_property": ["Our DFT code, r²SCAN single point with Bader charges (20 atoms, 168 k-points): 11 s on 16 vCPUs (AMD EPYC)."]}}